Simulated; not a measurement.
{"formula": "CdIn2S4", "space_group": "Fd-3m", "property": "the gap in a hybrid whose share of exact exchange follows the crystal's screening", "method": {"name": "a dielectric-dependent hybrid, starting from the crystal as relaxed in r²SCAN", "program": "dft", "run_in": "DD-r²SCANH with spin–orbit coupling", "in_general": "DD-r²SCANH is r²SCAN with a share 1/ε∞ of exact exchange at every range. Elements beyond Ni bring spin–orbit coupling, except beside some lanthanides. Zero-point motion, narrowing wide gaps by up to 1 eV, is omitted. Allowing for both, over 39 solids (Riemelmoser et al., 2026, Nat. Commun. 17, 8323) its mean error was 0.1 eV for gaps under 4.5 eV and 0.4 above. HSE06 rivals it only below 2 eV. The DFT code gives the permittivity and the levels, and our own scripts find the band edges among them.", "caveats": ["This hybrid has no fitted number, but its authors chose r²SCAN as its base by agreement with measured band gaps, and this crystal may have been among those compared.", "It is calculated as a normal spinel, with all the Cd on the tetrahedral sites. Real samples can be partly inverted."]}, "notes": ["The DFT code calculated the crystal as relaxed in r²SCAN, with no atom moved, in the dielectric-dependent hybrid DD-r²SCANH, which here is r²SCAN with 15.7% exact exchange at every range.", "That share is the inverse of the electronic permittivity, which by perturbation theory in r²SCAN is 6.37."], "values": {"band_gap_by_DD-r²SCANH_in_eV": 2.67, "excess_of_the_least_direct_gap_over_the_band_gap_by_DD-r²SCANH_in_eV": 0.12, "electronic_permittivity_by_r²SCAN": 6.37}, "structure": {"origin_choice": 2, "cell": {"a": 10.918}, "sites": [["Cd", "8a", 0.125, 0.125, 0.125], ["In", "16d", 0.5, 0.5, 0.5], ["S", "32e", 0.2595, 0.2595, 0.2595]], "relaxed_in": "r²SCAN", "starting_structure": "a measured one from the Crystallography Open Database"}, "notes_on_the_results": {"notes": ["Band gap in DD-r²SCANH, with spin–orbit coupling: 2.67 eV, indirect, from a point near k = (0.58, 0.58, 0) to Γ. The least direct gap is 2.79 eV, at Γ. Without the coupling the band gap is the same. Here k is in the reciprocal axes of the conventional cell."]}, "run_times": {"this_calculation": ["r²SCAN DFPT permittivity and Born charges with their ground state (14 atoms, 4×4×4 k-mesh, 8×8×8 k-mesh for the field's response in a reduced basis): 2.5 min on 16 vCPUs (AMD EPYC).", "r²SCAN-based global hybrid single point with band energies (14 atoms, 3×3×3 k-mesh, bands at 4 k-points): 59 s on 16 vCPUs (AMD EPYC).", "r²SCAN+SOC single point with band energies (14 atoms, 3×3×3 k-mesh, with a search for the band edges over many further k-points): 68 s on 16 vCPUs (AMD EPYC).", "r²SCAN-based global hybrid+SOC single point with band energies (14 atoms, 3×3×3 k-mesh, bands at 2 k-points): 2.2 min on 32 vCPUs (AMD EPYC).", "Together these used 2.4 vCPU-hours."]}}